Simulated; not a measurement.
{"formula": "Zr2Ru5GeB2", "space_group": "P4/mbm", "property": "relaxed structure and formation energy", "method": {"name": "r²SCAN", "program": "dft", "known_error": "On alloys and other crystals with few anions or none in our tests, it missed measured formation enthalpies by 0.05 eV per atom and volumes by 1.5% on average. Its competing phases and elements may have used any of our builds. Put on one zero, their energies agreed within 0.13 meV per atom in nine of ten, but about one magnetic run in fifty ended in another state."}, "notes": ["A learned potential took the relaxation's first steps, and DFT finished it. No distortion of lower symmetry was looked for, except any that an order of spins or orbitals brings, so the crystal may be unstable against one.", "The hull is built from a list of measured and predicted phases of these elements, in the same method. Most of those were relaxed by a learned potential and then loosely by DFT, which in a few left the potential's cell as it was.", "In our tests the cohesive energies of 22 transition metals missed by 0.4 eV per atom on average, and a compound carries its elements' errors in proportion.", "The states at the Fermi level are averaged over about 0.1 eV.", "A label such as Ru1 counts that element's sites, in the structure's order.", "Our list of phases has no other structure of this formula, so none was compared."], "structure": {"cell": {"a": 9.329, "c": 3.054}, "sites": [["Zr", "4g", 0.1752, 0.6752, 0], ["Ru", "2c", 0, 0.5, 0.5], ["Ru", "8j", 0.0696, 0.2142, 0.5], ["Ge", "2a", 0, 0, 0], ["B", "4g", 0.3765, 0.8765, 0]], "relaxed_in": "r²SCAN", "before_relaxation": {"source": "a calculated one from the Alexandria database", "space_group": "P4/mbm", "cell": {"a": 9.4, "c": 3.077}, "sites": [["Zr", "4g", 0.1755, 0.6755, 0], ["Ru", "2c", 0, 0.5, 0.5], ["Ru", "8j", 0.0692, 0.2146, 0.5], ["Ge", "2a", 0, 0, 0], ["B", "4g", 0.3765, 0.8765, 0]]}}, "values": {"formation_energy_eV_per_atom": -0.699, "energy_above_hull_meV_per_atom": 0, "cohesive_energy_eV_per_atom": 6.61, "band_gap_eV": 0.0, "states_at_fermi_level_per_eV_per_atom": 0.34, "unenhanced_sommerfeld_coefficient_mJ_per_K2_per_mol_of_atoms": 0.81, "density_g_per_cm3": 9.77, "volume_Å3_per_atom": 13.29, "magnetic_order": "none", "dimensions_of_bonding": 3, "is_polar": false, "nearest_neighbours_Å": {"Ru–B": 2.21, "Ru–Ge": 2.6, "Zr–B": 2.66}, "neighbours": {"Zr": "3 B (1 at 2.66 and 2 at 2.83 Å), 10 Ru (2 at 2.77, 4 at 2.85 and 4 at 2.93 Å) and 2 Zr at 3.05 Å", "Ru1": "4 B at 2.23 Å, 6 Ru (4 at 2.74 and 2 at 3.05 Å) and 4 Zr at 2.77 Å", "Ru2": "2 B at 2.21 Å (87° apart), 2 Ge at 2.60 Å, 6 Ru at 2.74 to 3.05 Å and 4 Zr (2 at 2.85 and 2 at 2.93 Å)", "Ge": "8 Ru at 2.60 Å [cube]", "B": "6 Ru (4 at 2.21 and 2 at 2.23 Å) and 3 Zr (1 at 2.66 and 2 at 2.83 Å)"}, "shortest_distances_of_other_pairs_Å": {"Ge–Ge": 3.05, "Zr–Ge": 3.44}, "lowest_mixture_of_other_formulas": [{"formula": "Zr2Ru5B4", "space_group": "Pbam", "share_of_atoms": 0.55, "formation_energy_eV_per_atom": -0.605, "structure_is_by_analogy": true}, {"formula": "Ru2ZrGe", "space_group": "Fm-3m", "share_of_atoms": 0.4, "formation_energy_eV_per_atom": -0.662, "structure_is_from": "the Materials Project"}, {"formula": "Ru", "share_of_atoms": 0.05}], "energy_above_that_mixture_meV_per_atom": -102}, "notes_on_the_results": {"notes": ["The formation energy is relative to ω-Zr (lower in r²SCAN than its usual form), hcp Ru, diamond Ge and α-rhombohedral B.", "The relaxed crystal is itself among the listed phases, one from Alexandria.", "No lower state came from starting with parallel spins."]}, "run_times": {"relaxation_and_ground_state": ["The learned potential PET-MAD, first guess at the structure, which DFT may not use (20 atoms): 14 s on 4 vCPUs (AMD EPYC).", "r²SCAN single point, 4 runs (20 atoms): from 15 s (126 k-points, light settings) to 38 s (126 k-points, spin-polarised, light settings) on 4 vCPUs (Intel Xeon), summing to 1.7 min.", "r²SCAN single point (20 atoms, 324 k-points): 7 s on 16 vCPUs (AMD EPYC).", "r²SCAN relaxation, 2 runs (20 atoms): 10 s (144 k-points, 6 steps) and 23 s (324 k-points, 4 steps) on 16 vCPUs.", "r²SCAN single point with band energies (20 atoms, 162 k-points, bands at 114 k-points): 25 s on 16 vCPUs (Intel Xeon).", "Together these used 25 vCPU-minutes."]}}